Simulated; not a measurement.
{"formula": "Cs2PbCuCl5", "space_group": "Cmc2_1", "property": "Bader charges", "method": {"name": "r²SCAN+rVV10, with Bader's analysis of the density", "program": "our DFT code", "known_error": "In our tests on over 100 crystals, our DFT code's and VASP's mean charges of an element differed by 0.01 e in the median, and by about 0.3 e at most, in perchlorates, where our DFT code's match a calculation with all the electrons."}, "notes": ["Sites are numbered by element in the order of the structure's list, and are given only where an element's atoms differ by 0.05 e or more.", "A Bader charge is not an oxidation state: in a salt it's usually smaller, and in an alloy it also counts how the atoms share the space.", "Our own script averages the atoms' charges, and gives any maximum of the density on a bond between two like atoms of a non-metal or metalloid to those atoms.", "The values leave out spin–orbit coupling.", "The remaining notes are on the crystal's structure and ground state.", "r²SCAN binds monovalent Cu in halides too weakly against divalent Cu and the metal, by 0.3 to 0.5 eV for each Cu atom in our tests against measurement. So it makes the real CuCl, CuBr and CuI unstable, and halides with less Cu too stable.", "r²SCAN+rVV10 puts Cu's and Ag's filled d levels too high, so such a compound's gap is typically 1 to 2 eV too narrow, and can close.", "With spin–orbit coupling a gap in r²SCAN+rVV10 is usually too narrow, so it needn't be nearer the real one than the gap without."], "caution": "The crystal's structure or ground state is in some doubt; see the notes after the results.", "structure": {"cell": {"a": 4.145, "b": 19.282, "c": 13.767}, "sites": [["Cs", "4a", 0, 0.125, 0], ["Cs", "4a", 0, 0.1111, 0.3826], ["Pb", "4a", 0, 0.1956, 0.6998], ["Cu", "4a", 0, 0.4705, 0.1928], ["Cl", "4a", 0, 0.032, 0.6228], ["Cl", "4a", 0, 0.3028, 0.0541], ["Cl", "4a", 0, 0.2845, 0.3434], ["Cl", "4a", 0, 0.3359, 0.6913], ["Cl", "4a", 0, 0.4737, 0.3546]], "relaxed_in": "r²SCAN+rVV10", "starting_structure": "a calculated one from the Alexandria database"}, "values": {"mean_charges_e": {"Cs": 0.86, "Pb": 1.29, "Cu": 0.6, "Cl": -0.72}, "charges_of_unlike_sites_e": {"Cl1": -0.69, "Cl2": -0.72, "Cl3": -0.73, "Cl4": -0.73, "Cl5": -0.75}, "mean_basin_volumes_Å3": {"Cs": 35.9, "Pb": 24.7, "Cu": 17.9, "Cl": 32.1}}, "ground_state": {"method": "r²SCAN+rVV10", "program": "our DFT code", "energy_above_hull_meV_per_atom": 39, "magnetic_order": "none"}, "notes_on_the_results": {"notes": ["The remaining notes are on the crystal's structure and ground state.", "The crystal's relaxation moved far from the starting structure."]}, "run_times": {"this_property": ["Our DFT code, r²SCAN+rVV10 single point with Bader charges (18 atoms, 80 k-points): 14 s on 16 vCPUs (AMD EPYC)."]}}